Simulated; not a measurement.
{"formula": "Hg2NpO4", "space_group": "P-1", "property": "effective masses", "method": {"name": "r²SCAN+rVV10 without spin–orbit coupling or phonons, as the bare bands' conductivity masses, averaged over each edge's carriers at 300 K", "program": "The DFT code and BoltzTraP2 26.3.1", "known_error": "We have no test on magnets or on bands as narrow as its electrons', whose masses depend strongly on the functional, and whose real carriers often hop as small polarons."}, "notes": ["A carrier's mass is the harmonic mean over directions.", "The distance to the next band is the least at one k-point, among the states within 0.1 eV of the edge.", "The moments are held in their order, which a real crystal may have lost at 300 K. Another order, even of nearly the same energy, can halve or double a heavy mass.", "In reality an actinide's 5f bands are much changed by spin–orbit coupling and by correlation, which are left out, so the figures for any edge that is made of them are only a rough guide.", "The remaining notes are on the crystal's structure and ground state.", "A partly filled 5f shell has several states in r²SCAN, and a calculation can end in one that is up to 0.1 eV per atom above the lowest, with another gap and another ranking of the magnetic orders.", "The ground state's moments on neptunium are the spins alone, without the orbital moments that spin–orbit coupling brings. The real moments on neptunium, and their order, may be quite different, or they may vanish.", "r²SCAN puts the filled 5f levels of neptunium too high and the empty ones too low, so the real gap may be much wider than r²SCAN's, as it was by 1.5 to 2 eV in our tests of three dioxides.", "With spin–orbit coupling a gap in r²SCAN+rVV10 is usually too narrow, so it needn't be nearer the real one than the gap without.", "r²SCAN+rVV10 can choose the wrong magnetic order, or give one to a crystal that really has none."], "structure": {"cell": {"a": 3.419, "b": 5.402, "c": 6.819, "alpha": 97.54, "beta": 104.53, "gamma": 104.48}, "sites": [["Hg", "2i", 0.3069, 0.3414, 0.5924], ["Np", "1a", 0, 0, 0], ["O", "2i", 0.107, 0.9065, 0.2782], ["O", "2i", 0.413, 0.7605, 0.9157]], "relaxed_in": "r²SCAN+rVV10", "starting_structure": "a calculated one from the Alexandria database"}, "values": {"electron_mass_mₑ": 4.7, "electron_masses_by_direction_mₑ": {"along a": 1.9, "at 16° from [01−1]": 16, "at 18° from the normal to the ac plane": 18}, "electron_mass_within_layers_mₑ": 3.5, "electron_density_of_states_mass_mₑ": 7.5, "effective_density_of_conduction_states_at_300_K_per_cm3": 5.2e+20, "distance_to_the_next_conduction_band_of_its_spin_eV": 0.03, "hole_mass_mₑ": 0.96, "hole_masses_by_direction_mₑ": {"at 24° from a": 0.42, "at 10° from [111]": 1.7, "at 4° from [11−1]": 6.8}, "hole_mass_within_layers_mₑ": 0.82, "hole_density_of_states_mass_mₑ": 1.7, "effective_density_of_valence_states_at_300_K_per_cm3": 5.7e+19, "distance_to_the_next_valence_band_of_its_spin_eV": 0.19}, "ground_state": {"method": "r²SCAN+rVV10", "program": "dft", "energy_above_hull_meV_per_atom": 14, "magnetic_order": "antiferromagnetic"}, "notes_on_the_results": {"notes": ["The magnetic cell is twice as large as the crystal's primitive cell. That folds the bands, so the next band can be the same one, brought from another wavevector."]}, "run_times": {"this_property": ["r²SCAN+rVV10 single point with band energies, 5 runs (14 atoms, 189 k-points, spin-polarised): from 40 s (bands at 122 k-points) to 67 s (bands at 320 k-points) on 16 vCPUs (AMD EPYC), summing to 4.4 min.", "BoltzTraP2, band interpolation and Boltzmann transport (14 atoms, 12 bands, 637 irreducible k-points): 11 s on 4 vCPUs (Intel Xeon).", "Together these used 71 vCPU-minutes."]}}